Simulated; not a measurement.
{"formula": "WNi6Sb", "space_group": "Pmm2", "property": "optical response and colour of a metal", "method": {"name": "r²SCAN", "program": "dft", "known_error": "In our tests on 21 metals, its reflectance near 633 nm missed the measured one by 4 percentage points in the median, but by 19 to 28 in copper, TiN and AuAl₂, and in an earlier test by 38 in VN."}, "notes": ["The spectrum is that of independent particles, without local fields or spin–orbit coupling. The free electrons' damping isn't calculated, but taken as 0.1 eV. The transitions between bands are smeared by 0.1 eV, and their lifetimes, which would smooth peaks and dips, are left out.", "A reflectance is a flat surface's at normal incidence, and the colour is that of its mirror reflection in daylight. They and ε are means over polarisations. The film is free-standing and has that mean ε, and the sunlight is AM1.5G. The sphere is far smaller than the wavelength, and a value for a range is a mean over photon energy.", "The lowest plasmon is taken as the first energy at which ε₁ rises through zero with an ε₂ under 2, or under 5 if that zero is sharp. The strongest peak of energy loss can lie far higher. Over 8 eV ε₁ often grazes zero, so the plasmon can be many eV wide, and another zero could have counted. Its energy hasn't been tested against measurement."], "structure": {"cell": {"a": 4.228, "b": 5.112, "c": 4.449}, "sites": [["W", "1a", 0, 0, 0], ["Ni", "1b", 0, 0.5, 0.0105], ["Ni", "1c", 0.5, 0, 0.6732], ["Ni", "2g", 0, 0.2462, 0.4924], ["Ni", "2h", 0.5, 0.242, 0.1694], ["Sb", "1d", 0.5, 0.5, 0.6718]], "relaxed_in": "r²SCAN", "starting_structure": "a calculated one from the Open Quantum Materials Database"}, "values": {"unscreened_plasma_energy_of_free_electrons_eV": 3.3, "least_unscreened_plasma_energy_over_polarisations_eV": 2.77, "polarisation_of_plasmon_and_onset": "along b", "lowest_plasmon_eV": 16.66, "interband_onset_eV": null, "reflectance_percent": {"450 nm": 61, "550 nm": 60, "633 nm": 60, "650 nm": 61}, "permittivity_at_633_nm": {"ε1": 1.8, "ε2": 32}, "interband_ε2": {"0.5 eV": 60, "0.75 eV": 46, "1 eV": 37, "1.25 eV": 34, "1.5 eV": 35, "2 eV": 32, "3 eV": 17, "5 eV": 8.7}, "colour_CIELAB": {"L*": 82, "a*": 0, "b*": 0, "C*": 0}, "sunlight_absorbed_by_an_opaque_piece_percent": 39, "daylight_through_a_10_nm_film_percent": 14, "width_of_hyperbolic_range_eV": 0.0, "absorption_of_a_small_sphere_in_water_um2_per_um3": {"400 to 700 nm": 11, "700 to 1350 nm": 3.6}, "mean_interband_ε2_from_800_to_2500_nm": 40}, "ground_state": {"method": "r²SCAN", "program": "dft", "energy_above_hull_meV_per_atom": 63, "magnetic_order": "none"}, "notes_on_the_results": {"notes": ["The free electrons' plasma energy is 3.30 eV (3.3 along a, 3.7 along b and 2.8 along c). The plasmon is given for light polarised along b, where the crystal conducts best. That polarisation's ε₁ first rises through zero at 0.74 eV, but with an ε₂ of 45 that is too damped to count as a plasmon. The lowest zero that is sharp, or has little loss, is the plasmon at 16.66 eV.", "For light polarised along b, the ε₂ of the transitions between bands is already over 1 at 0.3 eV, the lowest energy that is looked at, so no onset is given. A clear window, in which it stays under 1 just above the plasmon, is looked for only where the plasmon lies under 5 eV.", "At 633 nm, by axis, ε is 3.5 + 29i along a, −2.4 + 32i along b and 4.2 + 36i along c. Depending on the polarisation, it reflects 58% along a, 62% along b and 61% along c, a contrast of 4 points.", "The absorption of a small sphere of it in water has no strong, clear peak between 0.5 and 5 eV, but rises to 58 μm² per μm³ by 5 eV. The sphere's plasmon needs ε₁ near −3.5 and a small ε₂.", "From 1.74 eV to 2.39 eV, ε₁ is negative for one polarisation and positive for another, and that is the widest of several such stretches. But to count as hyperbolic it has to be larger in size than ε₂ in both, and no such range is 0.05 eV wide. Within that stretch it comes nearest at 2.09 eV, where ε is 3.4 + 28i along a, −3.5 + 30i along b and −0.89 + 35i along c."]}, "run_times": {"this_property": ["r²SCAN single point with independent-particle optics (8 atoms, 588 k-points, 294-point k-mesh for the optics, 138 bands, k·p interpolation between the k-points): 1.9 min on 4 vCPUs (AMD EPYC)."]}}